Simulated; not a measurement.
{"formula": "La2Cu2O5", "space_group": "C2/m", "property": "lattice thermal conductivity", "of": {"temperature_K": 600}, "method": {"name": "the phonons' Boltzmann equation with three-phonon, four-phonon and isotope scattering but none by spins, and wave-like tunnelling between branches, on forces from r²SCAN", "program": "The DFT code, phono3py 4.13 and FourPhonon 1.3, with our own scripts for the force constants", "known_error": "In our test of r²SCAN near 300 K on 7 crystals with such strongly damped phonons, it was typically a factor of 1.4 from the measured value, and mostly too low. None of those was a metal or a magnet, or held hydrogen."}, "notes": ["The crystal is taken as perfectly ordered, and any mixing of its elements on one kind of site, as in a solid solution, would usually lower the conductivity, and greatly if their masses differ widely.", "The conductivity is a mean over directions, for the perfect lattice as it is at 0 K, whether or not that survives to this temperature.", "The force constants were fitted to the forces in 78 randomly displaced supercells, with Born charges found by perturbation theory with PBEsol+U, on the crystal as relaxed in that, with a U of 7 eV on Cu.", "The strongest bonds set the cubic forces' share, which says little of a loosely held atom.", "The carriers' medians are weighted by the heat that each mode carries, and that of the free path needn't be the product of the other two. These medians follow whichever modes still carry the heat, so more scattering can raise them.", "Branches are counted from the lowest at each wavevector.", "The phonons' mesh has 1,430 wavevectors, and a listed mode's share of the heat is that of all its equivalent wavevectors together. The modes nearest Γ also stand for the longer waves that the mesh misses, so their shares, and those of the lowest frequencies, depend on the mesh.", "Tunnelling between branches is in the conductivity, and is left out of the shares of the heat and of the medians.", "The heat capacity and the diffusivity too are the vibrations' alone.", "Wavevectors q are in the reciprocal axes of the conventional cell.", "The remaining notes are on the crystal's structure and ground state.", "r²SCAN can choose the wrong magnetic order, or give one to a crystal that really has none."], "caution": "Some of these results are doubtful; see the notes after them.", "structure": {"cell": {"a": 13.105, "b": 4.032, "c": 5.105, "beta": 110.34}, "sites": [["La", "4i", 0.3811, 0, 0.6791], ["Cu", "4i", 0.0955, 0, 0.7923], ["O", "2a", 0, 0, 0], ["O", "4i", 0.185, 0, 0.5765], ["O", "4i", 0.4123, 0, 0.2077]], "relaxed_in": "r²SCAN", "starting_structure": "a calculated one from the Alexandria database"}, "values": {"conductivity_W_per_m_K": 2.7, "conductivity_by_axis_W_per_m_K": {"a": 2.7, "b": 3.2, "c": 2.5}, "principal_conductivities_W_per_m_K": [1.9, 2.9, 3.2], "isotopically_pure_conductivity_W_per_m_K": 2.7, "conductivity_in_100_nm_grains_W_per_m_K": 2.1, "conductivity_by_axis_within_one_100_nm_grain_W_per_m_K": {"a": 1.9, "b": 2.6, "c": 2.0}, "frequency_below_which_heat_is_carried_in_100_nm_grains_cm-1": {"50%": 74, "90%": 303}, "percent_of_heat_by_the_lowest_three_branches_in_100_nm_grains": 66, "lattice_thermal_diffusivity_mm2_per_s": 0.95, "isochoric_heat_capacity_MJ_per_m3_K": 2.81, "heat_carriers": {"median_free_path_nm": 13, "median_speed_km_per_s": 2.8, "median_lifetime_ps": 4.1, "percent_of_heat_capacity_that_carries_half_the_heat": 0.72}, "frequency_below_which_heat_is_carried_cm-1": {"50%": 60, "90%": 239}, "percent_of_heat_by_frequency_cm-1": {"0 to 50": 41, "50 to 100": 32, "100 to 150": 10, "150 to 200": 4, "200 to 250": 3, "250 to 300": 2, "300 to 350": 3, "350 to 400": 2, "over 400": 3}, "percent_of_heat_by_branch": {"1": 22, "2": 32, "3": 20, "4": 5, "5": 3, "6": 1, "7 to 27": 18}, "modes_that_carry_the_most_heat": [{"branch": 2, "at": "q = (0, 1/13, 0)", "equivalent_wavevectors": 2, "frequency_cm-1": 25, "speed_km_per_s": 3.9, "lifetime_ps": 70, "percent_of_heat": 4.5}, {"branch": 2, "at": "q = (1/5, 0, −1/11)", "equivalent_wavevectors": 2, "frequency_cm-1": 27, "speed_km_per_s": 3.9, "lifetime_ps": 51, "percent_of_heat": 2.8}, {"branch": 1, "at": "q = (1/5, 0, 0)", "equivalent_wavevectors": 2, "frequency_cm-1": 14, "speed_km_per_s": 2.5, "lifetime_ps": 120, "percent_of_heat": 2.4}, {"branch": 3, "at": "q = (1/5, 0, 0)", "equivalent_wavevectors": 2, "frequency_cm-1": 29, "speed_km_per_s": 5.3, "lifetime_ps": 26, "percent_of_heat": 2.4}, {"branch": 2, "at": "q = (1/5, 0, 0)", "equivalent_wavevectors": 2, "frequency_cm-1": 16, "speed_km_per_s": 3.3, "lifetime_ps": 60, "percent_of_heat": 2.0}, {"branch": 3, "at": "q = (1/5, 1/13, −1/11)", "equivalent_wavevectors": 4, "frequency_cm-1": 61, "speed_km_per_s": 6.1, "lifetime_ps": 6.5, "percent_of_heat": 1.5}, {"branch": 3, "at": "q = (1/5, 0, −1/11)", "equivalent_wavevectors": 2, "frequency_cm-1": 41, "speed_km_per_s": 5.8, "lifetime_ps": 12, "percent_of_heat": 1.5}, {"branch": 1, "at": "q = (0, 0, 1/11)", "equivalent_wavevectors": 2, "frequency_cm-1": 17, "speed_km_per_s": 2.8, "lifetime_ps": 49, "percent_of_heat": 1.4}], "heat_capacity_weighted_anharmonic_linewidth_percent_of_frequency": 6.5, "cubic_forces_at_classical_thermal_displacements_percent_of_harmonic": 25, "four_phonon_percent_of_heat_carrying_phonons_scattering": 11, "tunnelling_percent_of_conductivity": 16}, "ground_state": {"method": "r²SCAN", "program": "dft", "energy_above_hull_meV_per_atom": 26, "magnetic_order": "antiferromagnetic"}, "notes_on_the_results": {"notes": ["The direction of the lowest principal value lies 29° from the normal to a and b.", "The forces are those of the antiferromagnetic state that was calculated, at 0 K. Its spins then have less symmetry than the crystal, so the fit averages the force constants over their domains, and misses the harmonic forces by 0.5%. Heat that the spins carry is left out, and so is their scattering of phonons. That scattering would lower the lattice's part, above all where the spins are disordered. In our test at 300 K, MnF₂, MnO and MnTe, and NiO and Fe₂O₃ with a U, came out at 0.7 to 1.4 times their measured conductivities, but Cr₂O₃ at 3.4 times.", "The conductivity would be 11% higher without four-phonon scattering, and 1% higher in the relaxation-time approximation.", "Our own correction for the longest sound waves, which phono3py's mesh samples poorly, gives 11% of the conductivity.", "The grains' walls are taken to scatter every phonon. The conductivity in grains includes 0.43 W/(m K) of tunnelling, which was calculated again with the walls' scattering added to the modes' widths. The values by axis within one grain include tunnelling.", "Tunnelling isn't calculated again for the mean values without four-phonon scattering and with one isotope of each element, but is held at 0.43 W/(m K).", "By the fitted force constants, the lowest optical mode at Γ is 86 cm⁻¹, with 65% of its kinetic energy on La and 31% on Cu; and the lowest mode of the waves that double the cell, at the zone-boundary point q = (1, 0, 0), is 42 cm⁻¹, moving the atoms mostly along c, with 60% of its kinetic energy on La, 25% on Cu and 14% on O. A mode can be low because its atoms are heavy, so these shares needn't show which atom is held most loosely.", "At 600 K its phonons are strongly damped. Heat then also shifts their frequencies, which is left out, and can change the value by a third or more.", "A separate calculation of its harmonic spectrum, by frozen waves, found no imaginary mode at its own wavevectors.", "The remaining notes are on the crystal's structure and ground state.", "Another structure of this formula, a measured one (COD 2005541) in space group Pbam, lies 10 meV per atom below the crystal.", "Without a U, the gap in r²SCAN of a compound with moments on an open d shell can be several times too narrow."]}, "run_times": {"this_property": ["Drawing of randomly displaced supercells: 3 s on 4 vCPUs (AMD EPYC).", "r²SCAN single point, 82 runs (spin-polarised): from 18 s (90 atoms, 4 k-points) to 89 s (90 atoms, 12 k-points) on 16 vCPUs (AMD EPYC), summing to 55 min.", "PBEsol+U single point, 4 runs (18 atoms, spin-polarised): from 9 s (24 k-points, light settings) to 24 s (48 k-points) on 4 vCPUs (AMD EPYC), summing to 68 s.", "PBEsol+U single point (18 atoms, 160 k-points, spin-polarised): 14 s on 16 vCPUs (AMD EPYC).", "PBEsol+U search for the lowest filling of the orbitals, 2 runs (18 atoms, spin-polarised, light settings): 8 s (18 k-points) and 12 s (12 k-points) on 4 vCPUs (AMD EPYC).", "PBEsol+U relaxation (18 atoms, 48 k-points, spin-polarised, 6 steps): 19 s on 16 vCPUs (AMD EPYC).", "PBEsol+U single point with band energies, 4 runs (18 atoms, 160 k-points, spin-polarised): from 20 s (bands at 15 k-points) to 49 s (bands at 155 k-points) on 16 vCPUs (AMD EPYC), summing to 2.0 min.", "PBEsol+U DFPT permittivity and Born charges with their ground state (18 atoms, 100 k-points, further k-points of its own for the field's response, spin-polarised): 87 s on 16 vCPUs (AMD EPYC).", "phono3py and FourPhonon, phonon Boltzmann transport with three-phonon scattering and randomly sampled four-phonon processes, after a fit of force constants to given forces (9 atoms, 1,430 three-phonon q-points): 6.2 min on 16 vCPUs (AMD EPYC).", "Together these used 18 vCPU-hours."]}}